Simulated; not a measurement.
{"formula": "Rb3Sr2NpO6", "space_group": "C2/m", "property": "magnetic ground state among collinear orders", "method": {"name": "r²SCAN", "program": "dft", "known_error": "On compounds of Ce, Yb and the actinides in our tests, it told rightly whether a magnet has a net moment or is an antiferromagnet in 29 of 41, and gave moments to 30 of 43 that have no magnetic order."}, "notes": ["The moments are spins alone, and a site's is that within a sphere whose radius is about 0.4 of its atom's shortest bond.", "A label such as O1 counts that element's sites, in the structure's order.", "The values with spin–orbit coupling rest on a further run, with no atom moved and the spins started along c. All the others leave it out. A small change in an actinide's spin doesn't show that the coupling matters little.", "A partly filled 5f shell has several states in r²SCAN, and a calculation can end in one that is up to 0.1 eV per atom above the lowest, with another gap and another ranking of the magnetic orders.", "The moments on neptunium are the spins alone, without the orbital moment, which opposes the spin and is usually as large or larger. The real moments on neptunium, and their order, may be quite different, or they may vanish.", "r²SCAN puts the filled 5f levels of neptunium too high and the empty ones too low, so the real gap may be much wider than r²SCAN's, as it was by 1.5 to 2 eV in our tests of three dioxides.", "With spin–orbit coupling a gap in r²SCAN is usually too narrow, so it needn't be nearer the real one than the gap without."], "caution": "Some of these results are doubtful; see the notes after them.", "structure": {"cell": {"a": 6.335, "b": 10.9, "c": 6.806, "beta": 107.81}, "sites": [["Rb", "2a", 0, 0, 0], ["Rb", "4g", 0, 0.3309, 0], ["Sr", "4h", 0, 0.1662, 0.5], ["Np", "2d", 0, 0.5, 0.5], ["O", "4i", 0.2697, 0, 0.6839], ["O", "8j", 0.2067, 0.3559, 0.6821]], "relaxed_in": "r²SCAN", "starting_structure": "a calculated one from the Alexandria database"}, "values": {"magnetic_order": "ferromagnetic", "kind_of_order_is_decided_in_this_method": false, "net_moment_μB_per_formula_unit": 2.0, "magnetisation_T": 0.1, "site_moments_μB": {"Np": 1.86, "O1": -0.03, "O2": -0.04}, "with_spin_orbit": {"sizes_of_spin_moments_μB": {"Np": 1.71}, "net_spin_moment_μB_per_formula_unit": 1.87}, "without_it_on_the_same_k_points": {"sizes_of_spin_moments_μB": {"Np": 1.86}, "net_spin_moment_μB_per_formula_unit": 2.0}, "list_of_orders": [{"order": "parallel spins", "energy_meV_per_magnetic_atom": 0}, {"order": "spins opposed in none of the Np–Np pairs at 6.30 Å and all at 6.81 Å", "energy_meV_per_magnetic_atom": 0.0}, {"order": "spins opposed in half of the Np–Np pairs at 6.30 Å and all at 6.81 Å", "energy_meV_per_magnetic_atom": 0.2}, {"order": "spins opposed in half of the Np–Np pairs at 6.30 Å and none at 6.81 Å", "energy_meV_per_magnetic_atom": 0.2}, {"order": "spins opposed in all of the Np–Np pairs at 6.30 Å and none at 6.81 Å", "energy_meV_per_magnetic_atom": 0.5}]}, "ground_state": {"method": "r²SCAN", "program": "dft", "energy_above_hull_meV_per_atom": 0}, "notes_on_the_results": {"notes": ["By their coarse meshes of k-points, the list's energies can be several meV off.", "The lowest orders that were compared lie within 1 meV per magnetic atom of each other, so in this method the crystal would order only below about 10 K, if at all, unless other pairs of spins couple more strongly.", "The magnetic order is undecided, since the lowest states are too close to rank with confidence. One of them has opposed spins and no net moment, and the values are for another.", "This is the lowest state found from seven collinear starts. The list's distances and energies, per Np, are from rougher runs with fewer k-points, on the structure relaxed from parallel spins. With the full k-points, and relaxed only where that promised a gain, the best other state lies within 0.1 meV per Np of it. In the rougher runs, an opposed order at +0.2 meV per Np has a gap in r²SCAN that is 0.09 eV wider than parallel spins'. The list leaves out further states, from +0.5 up."]}}